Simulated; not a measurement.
{"formula": "Ni2FeAsO6", "space_group": "R3", "property": "magnetic ground state among collinear orders", "method": {"name": "r²SCAN+U (U = 2.4 eV on Ni and 2.5 eV on Fe)", "program": "dft", "known_error": "On oxides and halides with a U in our tests, it told rightly whether a magnet has a net moment or is an antiferromagnet in 158 of 184, missed measured ordered moments by 0.3 μB on average, and gave an order to 10 of 11 that really have none. Its competing phases and elements may have used any of our builds. Put on one zero, their energies agreed within 0.13 meV per atom in nine of ten, but about one magnetic run in fifty ended in another state."}, "notes": ["The moments are spins alone, and a site's is that within a sphere whose radius is about 0.4 of its atom's shortest bond.", "A label such as Ni1 counts that element's sites, in the structure's order.", "In our tests on oxides, the gap in r²SCAN with a U missed measured ones by 0.5 eV on average, and was about as often too wide as too narrow."], "caution": "Some of these results are doubtful; see the notes after them.", "values": {"magnetic_order": "antiferromagnetic", "kind_of_order_is_decided_in_this_method": true, "net_moment_μB_per_formula_unit": 0.0, "site_moments_μB": {"Ni1": [1.65, -1.65], "Ni2": [1.69, -1.69], "Fe": [3.92, -3.92], "O1": [0.12, -0.12], "O2": [0.13, -0.13]}, "list_of_orders": [{"order": "the ground state's order (spins opposed in none of the Fe–Ni1 pairs at 2.78 Å, none of the Fe–Ni2 pairs at 2.96 Å and all of the Fe–Ni1 pairs at 3.36 Å)", "energy_meV_per_magnetic_atom": -31}, {"order": "spins opposed in all of the Fe–Ni1 pairs at 2.78 Å, none of the Fe–Ni2 pairs at 2.96 Å and all of the Fe–Ni1 pairs at 3.36 Å", "energy_meV_per_magnetic_atom": -24}, {"order": "spins opposed in none of the Fe–Ni1 pairs at 2.78 Å, all of the Fe–Ni2 pairs at 2.96 Å and all of the Fe–Ni1 pairs at 3.36 Å", "energy_meV_per_magnetic_atom": -17.6}, {"order": "Fe opposed to Ni (spins opposed in all of the Fe–Ni1 pairs at 2.78 Å, all of the Fe–Ni2 pairs at 2.96 Å and all of the Fe–Ni1 pairs at 3.36 Å)", "energy_meV_per_magnetic_atom": -15.4}, {"order": "parallel spins", "energy_meV_per_magnetic_atom": 0}]}, "structure": {"cell": {"a": 4.999, "c": 13.476}, "sites": [["Ni", "3a", 0, 0, 0], ["Ni", "3a", 0, 0, 0.4916], ["Fe", "3a", 0, 0, 0.2058], ["As", "3a", 0, 0, 0.6962], ["O", "9b", 0.0045, 0.3729, 0.4297], ["O", "9b", 0.0498, 0.6813, 0.2712]], "relaxed_in": "r²SCAN+U (U = 2.4 eV on Ni and 2.5 eV on Fe)", "starting_structure": "a calculated one from the Alexandria database"}, "ground_state": {"method": "r²SCAN+U", "program": "dft", "energy_above_hull_meV_per_atom": 53}, "notes_on_the_results": {"notes": ["By their coarse meshes of k-points, the list's energies can be several meV off.", "Spins are parallel out to 2.96 Å, and opposed in all of the Fe–Ni1 pairs at 3.36 Å and in none of the Ni1–Ni2 pairs at 3.59 Å.", "This is the lowest state found from 17 collinear starts. The list's distances and energies, per Ni or Fe atom, are from rougher runs with fewer k-points, on the structure relaxed from parallel spins. With the two compared states relaxed and with the full k-points, this state lies 33 meV per Ni or Fe atom below parallel spins. The list leaves out further states, from −17.0 up."]}}